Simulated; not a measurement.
{"formula": "BaSnSi3O9", "space_group": "P-6c2", "property": "infrared spectrum", "method": {"name": "r²SCAN, from the harmonic vibrations at Γ and the Born charges", "program": "dft", "known_error": "In our tests of r²SCAN on 200 measured infrared and Raman lines of 41 crystals, half of the frequencies were within 1.6% and nine in ten within 7%, soft ones worst, but no intensity was compared with a measurement."}, "notes": ["By symmetry, the optical modes are 7A1′ + 12E″, seen in Raman spectra alone; 6A2″, seen in infrared spectra alone; 15E′, seen in both Raman and infrared spectra; and 5A1″ + 9A2′, seen in neither.", "Only a few kinds of bond are examined in naming a mode's motion, so it may also stretch others.", "The lines are at their harmonic, transverse frequencies. Stability away from Γ wasn't calculated. Intensities are areas, averaged over directions and for a mole of the formula as it's written. A relative one has the largest as 100, and is null where symmetry forbids the line. Brackets give the direction of the field that is absorbed. Only the main shares of the kinetic energy are given.", "The values leave out spin–orbit coupling.", "The remaining notes are on the crystal's structure and ground state.", "The gap in r²SCAN is typically 20 to 30% too narrow, by our tests."], "values": {"infrared_active_lines": 21, "strongest_line_cm-1": 973, "its_intensity_km_per_mol": 2747, "total_intensity_km_per_mol": 10212, "highest_polar_longitudinal_frequency_cm-1": 1106, "lines": [{"frequency_cm-1": 63, "symmetry": "A2″ (∥ c)", "relative_intensity": 1, "raman_active": false, "kinetic_energy": "Ba 71%"}, {"frequency_cm-1": 67, "symmetry": "A2′", "relative_intensity": null, "raman_active": false, "kinetic_energy": "Ba 88%"}, {"frequency_cm-1": 76, "symmetry": "E″", "relative_intensity": null, "raman_active": true, "kinetic_energy": "Ba 85%"}, {"frequency_cm-1": 112, "symmetry": "E′ (⊥ c)", "relative_intensity": 7, "raman_active": true, "kinetic_energy": "Ba 70%"}, {"frequency_cm-1": 118, "symmetry": "E″", "relative_intensity": null, "raman_active": true, "kinetic_energy": "O 83%", "motion": "turns Si₃O₉ groups"}, {"frequency_cm-1": 138, "symmetry": "E″", "relative_intensity": null, "raman_active": true, "kinetic_energy": "O 56%, Sn 34%"}, {"frequency_cm-1": 151, "symmetry": "A2″ (∥ c)", "relative_intensity": 0, "raman_active": false, "kinetic_energy": "O 96%", "motion": "bends Si₃O₉ groups"}, {"frequency_cm-1": 155, "symmetry": "E′ (⊥ c)", "relative_intensity": 0, "raman_active": true, "kinetic_energy": "O 62%, Si 38%", "motion": "shifts Si₃O₉ groups"}, {"frequency_cm-1": 184, "symmetry": "A2′", "relative_intensity": null, "raman_active": false, "kinetic_energy": "Sn 37%, O 36%, Si 16%"}, {"frequency_cm-1": 185, "symmetry": "A1″", "relative_intensity": null, "raman_active": false, "kinetic_energy": "O 86%", "motion": "bends Si₃O₉ groups"}, {"frequency_cm-1": 192, "symmetry": "E″", "relative_intensity": null, "raman_active": true, "kinetic_energy": "O 49%, Sn 29%, Si 22%"}, {"frequency_cm-1": 203, "symmetry": "E″", "relative_intensity": null, "raman_active": true, "kinetic_energy": "O 95%", "motion": "bends Si₃O₉ groups"}, {"frequency_cm-1": 226, "symmetry": "E″", "relative_intensity": null, "raman_active": true, "kinetic_energy": "O 87%"}, {"frequency_cm-1": 227, "symmetry": "E′ (⊥ c)", "relative_intensity": 5, "raman_active": true, "kinetic_energy": "Sn 43%, O 39%, Si 18%"}, {"frequency_cm-1": 248, "symmetry": "A1″", "relative_intensity": null, "raman_active": false, "kinetic_energy": "O 80%, Si 20%", "motion": "shifts Si₃O₉ groups"}, {"frequency_cm-1": 249, "symmetry": "A2″ (∥ c)", "relative_intensity": 19, "raman_active": false, "kinetic_energy": "Sn 51%, O 45%"}, {"frequency_cm-1": 260, "symmetry": "A2′", "relative_intensity": null, "raman_active": false, "kinetic_energy": "Sn 49%, O 35%, Si 16%"}, {"frequency_cm-1": 263, "symmetry": "A1′", "relative_intensity": null, "raman_active": true, "kinetic_energy": "O 54%, Si 46%", "motion": "turns Si₃O₉ groups"}, {"frequency_cm-1": 288, "symmetry": "E′ (⊥ c)", "relative_intensity": 0, "raman_active": true, "kinetic_energy": "O 84%, Si 16%", "motion": "bends Si₃O₉ groups"}, {"frequency_cm-1": 317, "symmetry": "A2′", "relative_intensity": null, "raman_active": false, "kinetic_energy": "O 70%, Si 27%", "motion": "bends Si₃O₉ groups"}, {"frequency_cm-1": 321, "symmetry": "E′ (⊥ c)", "relative_intensity": 6, "raman_active": true, "kinetic_energy": "O 71%, Si 16%", "motion": "bends Si₃O₉ groups"}, {"frequency_cm-1": 334, "symmetry": "A1′", "relative_intensity": null, "raman_active": true, "kinetic_energy": "O 82%, Si 18%", "motion": "bends Si₃O₉ groups"}, {"frequency_cm-1": 383, "symmetry": "E″", "relative_intensity": null, "raman_active": true, "kinetic_energy": "O 86%", "motion": "bends Si₃O₉ groups"}, {"frequency_cm-1": 390, "symmetry": "E′ (⊥ c)", "relative_intensity": 12, "raman_active": true, "kinetic_energy": "O 86%", "motion": "bends Si₃O₉ groups"}, {"frequency_cm-1": 392, "symmetry": "A2″ (∥ c)", "relative_intensity": 0, "raman_active": false, "kinetic_energy": "O 97%", "motion": "bends Si₃O₉ groups"}, {"frequency_cm-1": 396, "symmetry": "E″", "relative_intensity": null, "raman_active": true, "kinetic_energy": "O 87%", "motion": "bends Si₃O₉ groups"}, {"frequency_cm-1": 397, "symmetry": "E′ (⊥ c)", "relative_intensity": 0, "raman_active": true, "kinetic_energy": "O 78%, Si 21%", "motion": "bends Si₃O₉ groups"}, {"frequency_cm-1": 425, "symmetry": "A1″", "relative_intensity": null, "raman_active": false, "kinetic_energy": "O 99%", "motion": "bends Si₃O₉ groups"}, {"frequency_cm-1": 441, "symmetry": "E′ (⊥ c)", "relative_intensity": 35, "raman_active": true, "kinetic_energy": "O 74%, Si 25%", "motion": "bends Si₃O₉ groups"}, {"frequency_cm-1": 467, "symmetry": "E′ (⊥ c)", "relative_intensity": 1, "raman_active": true, "kinetic_energy": "O 68%, Si 22%", "motion": "bends Si₃O₉ groups"}, {"frequency_cm-1": 502, "symmetry": "E″", "relative_intensity": null, "raman_active": true, "kinetic_energy": "O 70%, Si 30%", "motion": "bends Si₃O₉ groups"}, {"frequency_cm-1": 508, "symmetry": "A2′", "relative_intensity": null, "raman_active": false, "kinetic_energy": "O 76%, Si 24%", "motion": "bends Si₃O₉ groups"}, {"frequency_cm-1": 526, "symmetry": "A1′", "relative_intensity": null, "raman_active": true, "kinetic_energy": "O 80%, Si 20%", "motion": "bends Si₃O₉ groups"}, {"frequency_cm-1": 531, "symmetry": "E″", "relative_intensity": null, "raman_active": true, "kinetic_energy": "O 58%, Si 31%", "motion": "bends Si₃O₉ groups"}, {"frequency_cm-1": 555, "symmetry": "A2″ (∥ c)", "relative_intensity": 2, "raman_active": false, "kinetic_energy": "O 63%, Si 29%", "motion": "bends Si₃O₉ groups"}, {"frequency_cm-1": 565, "symmetry": "A2′", "relative_intensity": null, "raman_active": false, "kinetic_energy": "O 89%", "motion": "bends Si₃O₉ groups"}, {"frequency_cm-1": 567, "symmetry": "A1′", "relative_intensity": null, "raman_active": true, "kinetic_energy": "O 89%", "motion": "bends Si₃O₉ groups"}, {"frequency_cm-1": 577, "symmetry": "A1″", "relative_intensity": null, "raman_active": false, "kinetic_energy": "O 74%, Si 26%", "motion": "bends Si₃O₉ groups"}, {"frequency_cm-1": 631, "symmetry": "A1′", "relative_intensity": null, "raman_active": true, "kinetic_energy": "Si 56%, O 44%", "motion": "stretches Si–O symmetrically"}, {"frequency_cm-1": 635, "symmetry": "A2′", "relative_intensity": null, "raman_active": false, "kinetic_energy": "Si 54%, O 42%", "motion": "stretches Si–O symmetrically"}, {"frequency_cm-1": 750, "symmetry": "E′ (⊥ c)", "relative_intensity": 24, "raman_active": true, "kinetic_energy": "Si 57%, O 42%", "motion": "stretches Si–O"}, {"frequency_cm-1": 755, "symmetry": "E′ (⊥ c)", "relative_intensity": 24, "raman_active": true, "kinetic_energy": "Si 59%, O 40%", "motion": "stretches Si–O"}, {"frequency_cm-1": 924, "symmetry": "E′ (⊥ c)", "relative_intensity": 37, "raman_active": true, "kinetic_energy": "O 69%, Si 31%", "motion": "stretches Si–O symmetrically"}, {"frequency_cm-1": 953, "symmetry": "E″", "relative_intensity": null, "raman_active": true, "kinetic_energy": "O 60%, Si 40%", "motion": "stretches Si–O antisymmetrically"}, {"frequency_cm-1": 957, "symmetry": "E′ (⊥ c)", "relative_intensity": 32, "raman_active": true, "kinetic_energy": "O 73%, Si 27%", "motion": "stretches Si–O symmetrically"}, {"frequency_cm-1": 968, "symmetry": "A2′", "relative_intensity": null, "raman_active": false, "kinetic_energy": "O 76%, Si 23%", "motion": "stretches Si–O antisymmetrically"}, {"frequency_cm-1": 972, "symmetry": "A1′", "relative_intensity": null, "raman_active": true, "kinetic_energy": "O 78%, Si 22%", "motion": "stretches Si–O antisymmetrically"}, {"frequency_cm-1": 973, "symmetry": "A2″ (∥ c)", "relative_intensity": 100, "raman_active": false, "kinetic_energy": "O 59%, Si 41%", "motion": "stretches Si–O antisymmetrically"}, {"frequency_cm-1": 994, "symmetry": "E″", "relative_intensity": null, "raman_active": true, "kinetic_energy": "O 64%, Si 36%", "motion": "stretches Si–O antisymmetrically"}, {"frequency_cm-1": 1020, "symmetry": "A2′", "relative_intensity": null, "raman_active": false, "kinetic_energy": "O 72%, Si 28%", "motion": "stretches Si–O"}, {"frequency_cm-1": 1025, "symmetry": "E′ (⊥ c)", "relative_intensity": 8, "raman_active": true, "kinetic_energy": "O 85%, Si 15%", "motion": "stretches Si–O"}, {"frequency_cm-1": 1027, "symmetry": "E′ (⊥ c)", "relative_intensity": 53, "raman_active": true, "kinetic_energy": "O 85%", "motion": "stretches Si–O"}, {"frequency_cm-1": 1045, "symmetry": "A1′", "relative_intensity": null, "raman_active": true, "kinetic_energy": "O 73%, Si 27%", "motion": "stretches Si–O"}, {"frequency_cm-1": 1124, "symmetry": "A1″", "relative_intensity": null, "raman_active": false, "kinetic_energy": "O 62%, Si 38%", "motion": "stretches Si–O antisymmetrically"}]}, "structure": {"cell": {"a": 6.753, "c": 9.888}, "sites": [["Ba", "2a", 0, 0, 0], ["Sn", "2c", "1/3", "2/3", 0], ["Si", "6k", 0.4479, 0.0503, 0.25], ["O", "6k", 0.4173, 0.2774, 0.25], ["O", "12l", 0.0873, 0.41, 0.1144]], "relaxed_in": "r²SCAN", "starting_structure": "a measured one from the Crystallography Open Database"}, "ground_state": {"method": "r²SCAN", "program": "dft", "energy_above_hull_meV_per_atom": 0, "magnetic_order": "none"}, "notes_on_the_results": {"notes": ["The Born charges, as means over directions and each element's atoms, are 2.71 for Ba, 4.07 for Sn, 3.25 for Si and −1.84 for O. A line's dipole needn't follow from the mean Born charges, since their principal values run from −2.88 to −1.12 for O."]}, "run_times": {"this_property": ["r²SCAN DFPT Γ-point phonons, permittivity and Born charges with their ground state (28 atoms, 48 k-points, further k-points of its own for the field's response): 3.0 min on 4 vCPUs (AMD EPYC 9R45)."]}}